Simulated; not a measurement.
{"formula": "IrCuGaAl", "space_group": "Cmme", "property": "Mössbauer parameters", "of": {"nucleus": "193Ir"}, "method": {"name": "r²SCAN", "program": "dft", "known_error": "These runs use's own PAW data, which differ from the ground state's."}, "notes": ["Spin–orbit coupling is left out, which can move the gradients at and beside Ir. In our tests it moved some heavy elements' by next to nothing, and Bi's in Bi₂Se₃ by over half."], "values": {"sites": {"Ir": {"isomer_shift_mm_per_s": -0.73, "quadrupole_splitting_mm_per_s": -0.38, "Vzz_1e21_V_per_m2": -2.48, "asymmetry": 0.16, "Vzz_axis": "along b"}}}, "structure": {"cell": {"a": 5.038, "b": 8.126, "c": 5.234}, "sites": [["Ir", "4g", 0, 0.25, 0.3148], ["Cu", "4a", 0.25, 0, 0], ["Ga", "4b", 0.25, 0, 0.5], ["Al", "4g", 0, 0.25, 0.8307]], "relaxed_in": "r²SCAN", "starting_structure": "a calculated one, made by putting other elements into a structure from the Materials Project or the Crystallography Open Database and relaxing it with the learned potential PET-OMat"}, "ground_state": {"method": "r²SCAN", "program": "dft", "energy_above_hull_meV_per_atom": 17, "magnetic_order": "none"}, "notes_on_the_results": {"notes": ["The parameters are for atoms at rest. Velocities are for the γ ray of 73 keV. The splitting has the sign of eQVzz, for the ground level's tabulated quadrupole moment Q of +751 mb (Stone, IAEA, INDC(NDS)-0833, 2021).", "By Löwdin's projections in the DFT code, Ir's d orbitals hold 8.22 electrons, and dxy + dx²−y² − (dxz + dyz)/2 − dz² is +0.11, with z along the axis of Vzz. These counts move charge from anions to cations, so they compare only between sites with like neighbours, and to about 0.03 electron. A positive imbalance makes Vzz more positive, but uneven p orbitals, which aren't counted, often outweigh it.", "The isomer shift is against Ir metal, from the density at the nucleus by a straight line that is fitted to the measured shifts of 7 sites. So few sites make the known error itself unsure, and five of them are complex ions, which we calculated in salts of our own choice."]}, "run_times": {"this_property": ["r²SCAN single point with electric field gradients (8 atoms, 3,600 k-points): 2.1 min on 4 vCPUs (Intel Xeon).", "r²SCAN single point with electric field gradients on a coarser k-mesh as a check (8 atoms, 1,800 k-points): 75 s on 4 vCPUs (Intel Xeon).", "r²SCAN single point (8 atoms, 864 k-points): 31 s on 4 vCPUs (AMD EPYC).", "Together these used 15 vCPU-minutes."]}}